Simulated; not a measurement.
{"formula": "CsHgAsS3", "space_group": "P2_1/c", "property": "phonon spectrum", "method": {"name": "harmonic phonons by finite displacements in r²SCAN+rVV10", "program": "The DFT code for the forces and phonopy 4.13 for the interpolation, with our own scripts for the force constants and sums", "known_error": "In our tests of r²SCAN on insulators without moments, the highest optical frequency at Γ, without any longitudinal shift, was typically 1.3% from the measured one (91 crystals) and the entropy at 298 K 1.2% (62), with nine in ten within about 6 and 4%, but one soft polar mode was 30% too low."}, "notes": ["The force constants are from frozen waves at 8 distinct wavevectors, on a superlattice that is at least 13 Å across.", "The LO–TO splitting is from Born charges and ε∞ found by perturbation theory with r²SCAN.", "The optical frequencies at Γ are without the shift of the longitudinal modes.", "The sums over the modes are given whether or not the crystal survives to each temperature, and leave out anharmonicity and thermal expansion.", "An instability between the calculated wavevectors could be missed, as could a weak one to a uniform strain.", "The Debye temperature is that of a Debye spectrum with the same mean frequency, and can lie far from the usual one, which rests on the sound waves.", "The dispersion's lines are in the reciprocal axes of the conventional cell, and run from Γ up to the wave that doubles the primitive cell. A point with * is interpolated, which is least sure for the lowest branches, and can make a real mode imaginary. At ζ = 0 the longitudinal modes have their shift for that direction.", "Wavevectors q are in the reciprocal axes of the conventional cell.", "The values leave out spin–orbit coupling.", "The remaining notes are on the crystal's structure and ground state.", "The gap in r²SCAN+rVV10 is typically 20 to 30% too narrow, by our tests."], "values": {"has_imaginary_modes": false, "highest_frequency_cm-1": 392, "optical_frequencies_at_gamma_cm-1": [23, 30, 31, 31, 34, 37, 37, 38, 42, 42, 46, 46, 46, 48, 50, 50, 59, 60, 65, 66, 67, 70, 74, 78, 81, 89, 90, 93, 94, 97, 99, 99, 100, 116, 117, 122, 122, 129, 138, 141, 143, 184, 189, 190, 196, 201, 215, 220, 224, 265, 273, 274, 276, 280, 285, 285, 291, 312, 319, 323, 325, 350, 355, 357, 359, 387, 388, 390, 391], "highest_longitudinal_frequency_at_gamma_cm-1": 392, "frequencies_at_zone_boundary_cm-1": {"q = (1/2, 0, 1/2)": [17, 17, 24, 24, 28, 28, 36, 36, 39, 39, 40, 40, 44, 44, 45, 45, 47, 47, 56, 56, 61, 61, 68, 68, 76, 76, 78, 78, 89, 89, 93, 93, 99, 99, 101, 101, 118, 118, 120, 120, 136, 136, 142, 142, 190, 190, 191, 191, 207, 207, 224, 224, 269, 269, 276, 276, 284, 284, 293, 293, 321, 321, 323, 323, 351, 351, 362, 362, 388, 388, 391, 391], "q = (1/2, 0, 0)": [17, 22, 23, 28, 29, 29, 34, 36, 36, 38, 38, 39, 42, 44, 44, 48, 49, 53, 55, 55, 60, 63, 65, 66, 71, 74, 75, 83, 90, 90, 92, 94, 98, 99, 104, 104, 116, 119, 119, 123, 128, 139, 141, 143, 184, 190, 190, 195, 202, 214, 220, 224, 265, 273, 275, 277, 283, 285, 286, 290, 314, 318, 324, 329, 350, 352, 354, 368, 387, 390, 390, 390], "q = (0, 0, 1/2)": [19, 19, 24, 24, 29, 29, 35, 35, 37, 37, 38, 38, 45, 45, 46, 46, 50, 50, 53, 53, 58, 58, 68, 68, 76, 76, 79, 79, 90, 90, 94, 94, 99, 99, 106, 106, 116, 116, 120, 120, 136, 136, 143, 143, 190, 190, 192, 192, 208, 208, 225, 225, 269, 269, 275, 275, 283, 283, 289, 289, 320, 320, 326, 326, 352, 352, 362, 362, 388, 388, 390, 390], "q = (0, 1/2, 0)": [27, 27, 30, 30, 30, 30, 35, 35, 39, 39, 43, 43, 44, 44, 50, 50, 55, 55, 59, 59, 63, 63, 66, 66, 70, 70, 82, 82, 87, 87, 91, 91, 98, 98, 104, 104, 111, 111, 124, 124, 134, 134, 140, 140, 183, 183, 186, 186, 223, 223, 238, 238, 265, 265, 269, 269, 285, 285, 288, 288, 317, 317, 330, 330, 357, 357, 361, 361, 388, 388, 390, 390], "q = (1/2, 1/2, 0)": [28, 28, 33, 33, 35, 35, 37, 37, 39, 39, 44, 44, 46, 46, 48, 48, 53, 53, 56, 56, 63, 63, 66, 66, 72, 72, 80, 80, 87, 87, 90, 90, 99, 99, 105, 105, 112, 112, 123, 123, 134, 134, 140, 140, 184, 184, 186, 186, 222, 222, 238, 238, 265, 265, 269, 269, 286, 286, 288, 288, 317, 317, 330, 330, 355, 355, 361, 361, 387, 387, 390, 390], "q = (0, 1/2, 1/2)": [28, 28, 29, 29, 32, 32, 35, 35, 41, 41, 42, 42, 46, 46, 48, 48, 53, 53, 60, 60, 63, 63, 68, 68, 75, 75, 78, 78, 87, 87, 91, 91, 102, 102, 103, 103, 111, 111, 122, 122, 135, 135, 140, 140, 185, 185, 185, 185, 224, 224, 237, 237, 266, 266, 268, 268, 284, 284, 290, 290, 319, 319, 328, 328, 357, 357, 361, 361, 388, 388, 390, 390], "q = (1/2, 1/2, 1/2)": [28, 28, 31, 31, 35, 35, 36, 36, 41, 41, 43, 43, 46, 46, 50, 50, 54, 54, 56, 56, 62, 62, 67, 67, 74, 74, 77, 77, 88, 88, 90, 90, 101, 101, 102, 102, 112, 112, 123, 123, 135, 135, 140, 140, 185, 185, 185, 185, 223, 223, 237, 237, 266, 266, 268, 268, 285, 285, 290, 290, 318, 318, 327, 327, 357, 357, 361, 361, 387, 387, 390, 390]}, "dispersion_cm-1": {"(ζ, 0, 0)": {"ζ = 0": [0, 0, 0, 23, 30, 31, 31, 34, 37, 37, 38, 42, 42, 46, 46, 46, 48, 50, 50, 59, 61, 65, 66, 67, 74, 74, 78, 81, 89, 91, 93, 94, 99, 99, 100, 107, 117, 119, 122, 122, 129, 138, 141, 143, 185, 189, 190, 196, 201, 215, 220, 224, 265, 273, 274, 277, 284, 285, 285, 291, 314, 319, 323, 325, 350, 355, 357, 359, 387, 390, 391, 391], "ζ = 1/4*": [12, 14, 22, 28, 29, 30, 31, 35, 36, 37, 39, 40, 41, 45, 45, 47, 49, 51, 53, 58, 58, 63, 66, 69, 70, 75, 76, 83, 89, 91, 93, 93, 98, 99, 103, 106, 116, 119, 120, 123, 129, 139, 141, 143, 185, 190, 190, 195, 202, 215, 220, 224, 265, 273, 274, 277, 283, 285, 286, 291, 314, 318, 323, 327, 351, 351, 356, 365, 387, 390, 391, 391], "ζ = 1/2": [17, 22, 23, 28, 29, 29, 34, 36, 36, 38, 38, 39, 42, 44, 44, 48, 49, 53, 55, 55, 60, 63, 65, 66, 71, 74, 75, 83, 90, 90, 92, 94, 98, 99, 104, 104, 116, 119, 119, 123, 128, 139, 141, 143, 184, 190, 190, 195, 202, 214, 220, 224, 265, 273, 275, 277, 283, 285, 286, 290, 314, 318, 324, 329, 350, 352, 354, 368, 387, 390, 390, 390]}, "(0, ζ, 0)": {"ζ = 0": [0, 0, 0, 23, 30, 31, 31, 34, 37, 37, 38, 42, 42, 46, 46, 47, 48, 50, 50, 59, 61, 66, 66, 67, 70, 74, 79, 81, 90, 93, 94, 97, 97, 99, 99, 101, 116, 118, 122, 122, 129, 141, 141, 143, 184, 189, 190, 196, 201, 215, 224, 239, 270, 273, 274, 276, 280, 285, 285, 292, 312, 319, 325, 338, 350, 355, 357, 369, 388, 390, 390, 391], "ζ = 1/4*": [14, 17, 29, 29, 30, 33, 34, 35, 36, 37, 39, 42, 43, 47, 48, 48, 49, 50, 54, 58, 60, 66, 67, 67, 70, 73, 81, 81, 88, 92, 92, 93, 98, 99, 102, 103, 113, 114, 122, 124, 130, 139, 141, 143, 183, 187, 188, 191, 211, 220, 230, 239, 268, 269, 270, 273, 282, 286, 286, 290, 314, 318, 327, 335, 353, 355, 358, 366, 388, 389, 390, 390], "ζ = 1/2": [27, 27, 30, 30, 30, 30, 35, 35, 39, 39, 43, 43, 44, 44, 50, 50, 55, 55, 59, 59, 63, 63, 66, 66, 70, 70, 82, 82, 87, 87, 91, 91, 98, 98, 104, 104, 111, 111, 124, 124, 134, 134, 140, 140, 183, 183, 186, 186, 223, 223, 238, 238, 265, 265, 269, 269, 285, 285, 288, 288, 317, 317, 330, 330, 357, 357, 361, 361, 388, 388, 390, 390]}, "(0, 0, ζ)": {"ζ = 0": [0, 0, 0, 23, 30, 31, 31, 34, 37, 37, 38, 42, 43, 46, 46, 46, 48, 50, 50, 59, 61, 65, 67, 68, 74, 74, 78, 81, 89, 93, 93, 94, 99, 99, 100, 105, 117, 117, 122, 122, 135, 138, 141, 143, 189, 190, 192, 196, 201, 215, 220, 228, 265, 273, 274, 277, 280, 285, 285, 291, 319, 323, 325, 327, 350, 355, 359, 364, 387, 389, 390, 391], "ζ = 1/4*": [11, 13, 22, 23, 29, 31, 31, 34, 35, 38, 38, 40, 44, 45, 45, 47, 48, 51, 51, 58, 58, 61, 68, 68, 74, 77, 79, 80, 89, 92, 93, 94, 98, 99, 103, 106, 116, 116, 121, 121, 135, 137, 142, 143, 190, 190, 191, 195, 203, 212, 222, 227, 266, 271, 274, 276, 281, 285, 286, 291, 319, 322, 326, 327, 351, 354, 360, 364, 387, 388, 390, 390], "ζ = 1/2": [19, 19, 24, 24, 29, 29, 35, 35, 37, 37, 38, 38, 45, 45, 46, 46, 50, 50, 53, 53, 58, 58, 68, 68, 76, 76, 79, 79, 90, 90, 94, 94, 99, 99, 106, 106, 116, 116, 120, 120, 136, 136, 143, 143, 190, 190, 192, 192, 208, 208, 225, 225, 269, 269, 275, 275, 283, 283, 289, 289, 320, 320, 326, 326, 352, 352, 362, 362, 388, 388, 390, 390]}}, "density_of_states": {"bin_width_cm-1": 20, "percent_of_modes": [1, 13, 14, 9, 8, 7, 5, 3, 0, 6, 2, 4, 0, 6, 6, 3, 3, 4, 2, 6]}, "mean_frequency_cm-1": 157, "mean_frequency_by_element_cm-1": {"Cs": 51, "Hg": 61, "As": 175, "S": 218}, "debye_temperature_of_the_mean_frequency_K": 301, "widest_gap_cm-1": 39, "branch_groups": [{"branches": 44, "range_cm-1": [0, 144], "kinetic_energy_percent": {"S": 29, "Cs": 27, "Hg": 26, "As": 18}}, {"branches": 8, "range_cm-1": [183, 239], "kinetic_energy_percent": {"S": 90}}, {"branches": 8, "range_cm-1": [265, 294], "kinetic_energy_percent": {"S": 92}}, {"branches": 4, "range_cm-1": [312, 338], "kinetic_energy_percent": {"S": 71, "As": 28}}, {"branches": 4, "range_cm-1": [350, 369], "kinetic_energy_percent": {"S": 69, "As": 31}}, {"branches": 4, "range_cm-1": [386, 392], "kinetic_energy_percent": {"S": 73, "As": 27}}], "zero_point_energy_meV_per_atom": 29.2, "vibrational_free_energy_meV_per_atom": {"50 K": 27, "100 K": 20, "200 K": -7, "298 K": -44, "600 K": -202, "1000 K": -470}, "vibrational_entropy_J_per_K_mol_atoms": {"50 K": 9.1, "100 K": 18.7, "200 K": 32.1, "298 K": 41.1, "600 K": 57.9, "1000 K": 70.5}, "isochoric_heat_capacity_J_per_K_mol_atoms": {"50 K": 11.1, "100 K": 16.7, "200 K": 21.6, "298 K": 23.3, "600 K": 24.5, "1000 K": 24.8}, "isochoric_specific_heat_at_298_K_J_per_g_K": 0.277, "mean_on_site_force_constant_N_per_m": {"Cs": 23, "Hg": 80, "As": 202, "S": 111}, "rms_displacement_along_one_axis_at_298_K_Å": {"Cs": 0.174, "Hg": 0.163, "As": 0.131, "S": 0.149}, "rms_displacement_along_one_axis_at_0_K_Å": {"Cs": 0.053, "Hg": 0.045, "As": 0.047, "S": 0.06}, "rms_displacement_by_axis_at_298_K_Å": {"Cs": {"a": 0.159, "b": 0.198, "c": 0.166}, "Hg": {"a": 0.156, "b": 0.148, "c": 0.166}, "As": {"a": 0.127, "b": 0.135, "c": 0.134}, "S": {"a": 0.146, "b": 0.151, "c": 0.14}}}, "structure": {"cell": {"a": 10.092, "b": 6.66, "c": 13.971, "beta": 131.58}, "sites": [["Cs", "4e", 0.1157, 0.2128, 0.181], ["Hg", "4e", 0.4843, 0.1523, 0.1371], ["As", "4e", 0.3997, 0.6422, 0.0332], ["S", "4e", 0.2188, 0.1105, 0.4809], ["S", "4e", 0.2558, 0.6972, 0.346], ["S", "4e", 0.3357, 0.6543, 0.6306]], "relaxed_in": "r²SCAN+rVV10", "starting_structure": "a measured one from the Crystallography Open Database"}, "ground_state": {"method": "r²SCAN+rVV10", "program": "dft", "energy_above_hull_meV_per_atom": 0, "magnetic_order": "none"}, "notes_on_the_results": {"notes": ["The zone's boundary is listed only where a wave doubles the cell. The softest mode there has 51% of its kinetic energy on Hg, 18% on S, 18% on Cs and 14% on As, and moves the atoms mostly along b."]}, "run_times": {"this_property": ["r²SCAN+rVV10 single point, 165 runs: from 21 s (24 atoms, 64 k-points) to 2.9 min (48 atoms, 32 k-points) on 16 vCPUs, summing to 4.0 h.", "r²SCAN DFPT permittivity and Born charges with their ground state (24 atoms, 24 k-points, further k-points of its own for the field's response): 74 s on 16 vCPUs (Intel Xeon).", "phonopy, phonon spectrum and thermal properties from given force constants (24 atoms): 10 s on 4 vCPUs (Intel Xeon).", "phonopy, phonon density of states from given force constants (24 atoms): 2 s on 4 vCPUs (Intel Xeon).", "phonopy, phonon dispersion from given force constants (24 atoms): 2 s on 4 vCPUs (Intel Xeon).", "Together these used 64 vCPU-hours."]}}